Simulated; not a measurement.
{"material": "amorphous SiO₂/largely crystalline HfO₂ with an oxide layer of 75% Li and 25% W", "family": "dipole layers between amorphous silica and largely crystalline hafnia", "design": {"dopant": "Li", "codopant": "W", "share": 25}, "added_cations_1e14_per_cm2": {"Li": 5.44, "W": 1.81}, "method": "Learned potentials made this structure. NEP89 quenched the two films, and PET-MAD relaxed them, and then, with every mass set to 25 u, melted the middle of the stack at 5000 K, held it at 3200 K for 4.5 ps, cooled it to 1400 K in 9 ps and then to 100 K, and relaxed it. r²SCAN at 500 eV (PAW, Γ point, dipole correction) then relaxed it for up to 12 steps, towards 0.12 eV/Å. Atoms tagged 0 stayed where the potentials put them, and those tagged 2 moved as one body. The undoped stacks' and crystalline oxides' values were calculated beforehand in the DFT code, with the same PAW files. A threshold shift is the vacuum step of a blank, which is the same stack with a layer of HfO₂, less this stack's.", "check_against_measurements": "This method missed its check: for six elements, differences between mean shifts were 0.32 V off, where 0.25 was allowed and predicting no change gives 0.44. That supports a large change's direction, and not its size. The other quantities are unchecked. No measured shift was compared for Li. No measured shift was compared for W.", "limits": "There is no silicon channel, gate metal or fixed charge, and the layer was put at the interface by hand. The potentials have no explicit long-range electrostatics. PET-MAD's energies favour large dipoles more than r²SCAN's do, so it probably exaggerates differences between layers. The slab's free faces can set its gap. The melt's height is fixed by an assumed volume for each oxide, which the added thickness mostly repeats.", "note": "This is one small glass. Its step scatters from glass to glass by 0.6 to 1.2 V, depending on the layer, so only the mean of many is a prediction. A state's shares are as the DFT code divides it among the atoms, and another division would give other shares.", "zero_of_the_shifts": "The blank only adds HfO₂ to HfO₂, which should shift nothing, yet its vacuum step lies 0.26 ± 0.05 V from that of the stack with no layer, for an unknown cause. So the zero of these shifts is unsure by about that much, and those from the blank were mostly more negative than the measured ones.", "threshold_shift_of_all_cells_V": {"mean": -0.741, "standard_error": 0.079, "cells": 127, "mean_from_the_stack_with_no_layer": -0.474}, "r2SCAN": {"vacuum_step_hafnia_less_silica_eV": -1.068, "slab_gap_eV": 3.594, "highest_filled_state_shares": {"O": 0.95, "Si": 0.0, "Hf": 0.05, "Li": 0.0, "W": 0.0}, "lowest_empty_state_shares": {"O": 0.39, "Si": 0.0, "Hf": 0.05, "Li": 0.01, "W": 0.55}, "threshold_shift_V": -0.208, "largest_force_left_eV_per_angstrom": 0.104, "dopants": {"Li": {"effective_coordination_number": 3.31, "oxygen_bond_angstrom": 1.975, "share_of_its_oxygens_on_Si": 0.41, "share_of_its_oxygens_on_Hf": 0.53}, "W": {"effective_coordination_number": 4.1, "oxygen_bond_angstrom": 1.805, "share_of_its_oxygens_on_Si": 0.22, "share_of_its_oxygens_on_Hf": 0.56}}, "Si_O_Si_bridges": 42, "oxygens_on_one_Si": 12, "O_O_bonds": 0}, "structure_from_the_learned_potentials": {"cell_angstrom": [10.5, 10.5, 28.0], "elements": "O O O O O O Si O Si Si Si O O O O O Si Si Si O O O O O O Si Si Si O O O Si O O O O Si O O O O Si O O O O Si Si O O Si Si O O Si O O O O O Si Si Si Si O O O Si O O O Si O O Hf O O Hf Hf Hf O O O Hf O O O O Hf O O O Hf O O Hf O O O O Hf O Hf O O Hf O O O O O O Hf Hf Hf O Hf Hf O O O Hf Hf O Hf O O O Hf O Hf O O O O O O O O Hf Hf O O Hf Li O O W Li O O Li O Li W Li O O Li O O", "tags": "01000110010010111010110110011101111010000110111101110000110000011010101022221112112112212212212122211122122221112211111112221112121121212122221111111111111111111", "positions_angstrom": [[2.609, 7.785, 8.103], [8.854, 6.153, 11.799], [5.663, 5.964, 8.32], [4.306, 8.141, 6.155], [8.296, 1.01, 5.992], [6.014, 6.516, 11.644], [8.71, 1.427, 13.232], [8.242, 5.737, 7.315], [5.286, 4.387, 8.254], [0.699, 2.573, 13.541], [10.488, 8.053, 6.269], [6.395, 3.799, 7.245], [3.203, 2.584, 11.168], [2.153, 3.563, 5.535], [5.29, 3.656, 9.708], [9.578, 10.268, 10.455], [2.46, 3.991, 11.476], [8.825, 5.439, 5.829], [1.311, 8.286, 8.906], [3.838, 4.085, 7.592], [4.822, 1.048, 10.025], [1.28, 7.536, 10.338], [0.274, 1.742, 5.825], [7.798, 2.71, 13.647], [0.247, 6.35, 15.337], [6.728, 1.001, 6.322], [0.624, 3.317, 6.069], [1.858, 7.828, 11.876], [7.768, 6.846, 9.616], [9.61, 4.149, 9.796], [6.477, 1.127, 7.95], [5.772, 0.216, 9.056], [3.871, 2.824, 14.861], [6.969, 10.052, 9.884], [5.582, 2.494, 12.118], [6.797, 8.0, 7.339], [0.464, 3.525, 9.272], [1.538, 8.068, 5.751], [9.853, 0.628, 8.019], [2.889, 5.972, 6.08], [6.051, 10.086, 5.898], [4.526, 6.314, 12.348], [0.674, 1.94, 9.731], [4.785, 4.361, 5.175], [1.49, 9.245, 12.443], [1.662, 4.346, 10.105], [4.769, 2.497, 10.744], [0.12, 0.461, 9.406], [9.567, 6.902, 5.531], [1.588, 1.293, 13.9], [8.088, 9.965, 11.026], [7.556, 6.966, 11.253], [9.976, 4.324, 5.499], [4.895, 9.647, 8.22], [7.15, 6.618, 8.132], [6.222, 2.207, 5.338], [3.684, 5.016, 11.83], [1.322, 9.886, 9.177], [7.487, 4.775, 5.066], [0.604, 3.731, 7.624], [3.409, 4.463, 6.058], [5.507, 8.925, 6.901], [6.265, 3.812, 5.624], [5.427, 5.558, 15.347], [3.485, 7.533, 12.022], [0.049, 7.833, 7.921], [9.977, 2.193, 12.476], [2.859, 7.511, 6.52], [1.478, 3.782, 12.77], [9.984, 9.557, 5.92], [7.85, 0.541, 12.199], [9.77, 0.587, 6.412], [8.893, 3.66, 20.92], [1.9, 8.911, 20.927], [7.144, 10.324, 21.405], [3.644, 1.265, 22.934], [10.405, 4.834, 19.227], [3.35, 3.429, 16.751], [0.326, 5.771, 17.447], [5.395, 2.412, 22.508], [3.976, 0.137, 19.325], [1.633, 4.37, 17.082], [3.649, 8.956, 22.885], [8.456, 3.879, 15.206], [3.619, 10.234, 14.452], [1.897, 6.189, 21.117], [7.146, 6.515, 22.929], [0.179, 9.776, 19.227], [7.145, 5.074, 21.404], [1.896, 3.661, 20.923], [8.856, 4.77, 17.056], [5.398, 3.658, 20.921], [3.645, 10.324, 21.409], [9.201, 7.348, 17.771], [8.895, 8.908, 20.923], [7.498, 6.304, 17.795], [0.147, 6.515, 22.932], [5.394, 0.937, 21.12], [7.146, 1.266, 22.93], [6.29, 0.885, 15.054], [8.805, 9.092, 18.763], [1.334, 7.3, 18.024], [8.894, 2.412, 22.505], [3.647, 3.706, 22.879], [9.308, 0.635, 14.472], [1.898, 7.66, 22.509], [1.896, 0.938, 21.119], [0.145, 1.266, 22.932], [3.647, 6.513, 22.93], [0.717, 9.974, 15.655], [9.46, 8.27, 13.863], [3.566, 3.378, 18.822], [0.146, 10.325, 21.408], [3.646, 5.074, 21.404], [6.802, 0.869, 17.033], [2.896, 9.707, 17.058], [4.979, 2.103, 19.235], [2.094, 8.85, 18.77], [7.296, 4.955, 19.232], [8.251, 2.297, 16.462], [6.973, 7.784, 18.94], [5.396, 7.661, 22.505], [1.896, 2.411, 22.507], [0.145, 8.957, 22.883], [5.339, 8.992, 18.792], [4.984, 1.893, 17.251], [6.998, 2.284, 18.799], [8.896, 0.936, 21.117], [10.045, 1.235, 16.421], [5.394, 8.909, 20.921], [5.611, 2.449, 14.102], [7.08, 10.255, 19.286], [5.396, 6.186, 21.115], [10.209, 2.206, 18.189], [7.143, 8.957, 22.88], [8.588, 5.531, 14.141], [7.146, 3.708, 22.882], [1.912, 1.718, 16.55], [0.143, 3.708, 22.879], [0.145, 5.076, 21.405], [8.896, 7.661, 22.508], [8.896, 6.188, 21.118], [8.744, 10.375, 17.192], [8.735, 3.411, 18.787], [9.018, 4.055, 11.509], [1.019, 6.619, 12.67], [4.854, 6.171, 13.942], [2.36, 0.187, 15.648], [5.317, 9.728, 15.175], [10.376, 3.09, 14.902], [6.331, 4.183, 15.032], [0.136, 9.812, 13.755], [6.469, 6.528, 16.107], [9.709, 6.004, 9.942], [9.989, 6.653, 13.748], [2.614, 0.161, 12.743], [5.841, 9.596, 16.971], [4.287, 5.136, 16.375], [1.409, 3.38, 18.992], [3.778, 7.857, 19.011], [7.831, 8.506, 11.659]]}, "structure_after_r2SCAN": {"cell_angstrom": [10.5, 10.5, 28.0], "elements": "O O O O O O Si O Si Si Si O O O O O Si Si Si O O O O O O Si Si Si O O O Si O O O O Si O O O O Si O O O O Si Si O O Si Si O O Si O O O O O Si Si Si Si O O O Si O O O Si O O Hf O O Hf Hf Hf O O O Hf O O O O Hf O O O Hf O O Hf O O O O Hf O Hf O O Hf O O O O O O Hf Hf Hf O Hf Hf O O O Hf Hf O Hf O O O Hf O Hf O O O O O O O O Hf Hf O O Hf Li O O W Li O O Li O Li W Li O O Li O O", "tags": "01000110010010111010110110011101111010000110111101110000110000011010101022221112112112212212212122211122122221112211111112221112121121212122221111111111111111111", "positions_angstrom": [[2.609, 7.785, 8.103], [8.882, 6.245, 11.783], [5.663, 5.964, 8.32], [4.306, 8.141, 6.155], [8.296, 1.01, 5.992], [6.028, 6.589, 11.578], [8.683, 1.622, 13.148], [8.242, 5.737, 7.315], [5.286, 4.387, 8.254], [0.671, 2.761, 13.417], [10.488, 8.053, 6.269], [6.395, 3.799, 7.245], [3.196, 2.645, 11.137], [2.153, 3.563, 5.535], [5.31, 3.653, 9.696], [9.601, 10.294, 10.454], [2.493, 4.087, 11.388], [8.825, 5.439, 5.829], [1.31, 8.321, 8.882], [3.838, 4.085, 7.592], [4.798, 1.051, 10.014], [1.249, 7.597, 10.318], [0.274, 1.742, 5.825], [7.798, 2.945, 13.512], [0.254, 6.582, 15.257], [6.728, 1.001, 6.322], [0.624, 3.317, 6.069], [1.871, 7.956, 11.826], [7.792, 6.887, 9.596], [9.643, 4.225, 9.792], [6.477, 1.127, 7.95], [5.766, 0.223, 9.056], [3.843, 2.975, 14.781], [6.98, 10.087, 9.875], [5.568, 2.514, 12.086], [6.797, 8.0, 7.339], [0.475, 3.561, 9.262], [1.538, 8.068, 5.751], [9.853, 0.628, 8.019], [2.889, 5.972, 6.08], [6.051, 10.086, 5.898], [4.528, 6.422, 12.255], [0.674, 1.975, 9.724], [4.785, 4.361, 5.175], [1.555, 9.41, 12.334], [1.71, 4.402, 10.005], [4.758, 2.505, 10.72], [0.135, 0.491, 9.398], [9.567, 6.902, 5.531], [1.562, 1.477, 13.766], [8.099, 10.037, 11.02], [7.571, 7.04, 11.226], [9.976, 4.324, 5.499], [4.895, 9.647, 8.22], [7.15, 6.618, 8.132], [6.222, 2.207, 5.338], [3.723, 5.105, 11.723], [1.341, 9.924, 9.127], [7.487, 4.775, 5.066], [0.604, 3.731, 7.624], [3.409, 4.463, 6.058], [5.507, 8.925, 6.901], [6.265, 3.812, 5.624], [5.413, 5.759, 15.264], [3.494, 7.632, 11.908], [0.049, 7.833, 7.921], [9.95, 2.366, 12.361], [2.859, 7.511, 6.52], [1.478, 3.947, 12.653], [9.984, 9.557, 5.92], [7.859, 0.663, 12.147], [9.77, 0.587, 6.412], [8.902, 3.946, 20.785], [1.909, 9.197, 20.792], [7.152, 10.61, 21.27], [3.652, 1.551, 22.799], [10.417, 5.116, 19.11], [3.316, 3.662, 16.652], [0.338, 6.054, 17.335], [5.404, 2.698, 22.373], [3.99, 0.396, 19.196], [1.619, 4.622, 16.975], [3.657, 9.242, 22.75], [8.448, 4.118, 15.097], [3.65, 10.483, 14.313], [1.905, 6.475, 20.982], [7.155, 6.801, 22.794], [0.192, 10.045, 19.089], [7.153, 5.36, 21.269], [1.904, 3.947, 20.788], [8.864, 5.032, 16.939], [5.407, 3.944, 20.786], [3.653, 10.61, 21.274], [9.214, 7.611, 17.656], [8.903, 9.194, 20.788], [7.509, 6.568, 17.66], [0.155, 6.801, 22.797], [5.402, 1.223, 20.985], [7.154, 1.552, 22.795], [6.347, 1.113, 14.97], [8.824, 9.341, 18.638], [1.355, 7.596, 17.863], [8.903, 2.698, 22.37], [3.655, 3.992, 22.744], [9.312, 0.878, 14.4], [1.906, 7.946, 22.374], [1.904, 1.224, 20.984], [0.153, 1.552, 22.797], [3.656, 6.799, 22.795], [0.769, 10.203, 15.527], [9.519, 8.519, 13.749], [3.559, 3.623, 18.702], [0.154, 10.611, 21.273], [3.654, 5.36, 21.268], [6.845, 1.108, 16.956], [2.944, 10.002, 16.925], [4.986, 2.37, 19.103], [2.112, 9.136, 18.63], [7.31, 5.238, 19.106], [8.28, 2.556, 16.376], [6.983, 8.043, 18.811], [5.405, 7.947, 22.37], [1.904, 2.697, 22.372], [0.153, 9.243, 22.748], [5.349, 9.236, 18.66], [5.004, 2.132, 17.136], [7.009, 2.562, 18.691], [8.904, 1.222, 20.982], [10.082, 1.481, 16.328], [5.402, 9.195, 20.786], [5.603, 2.642, 14.052], [7.09, 10.531, 19.14], [5.405, 6.472, 20.98], [10.223, 2.47, 18.092], [7.151, 9.243, 22.745], [8.511, 5.86, 14.169], [7.154, 3.994, 22.746], [1.865, 1.97, 16.421], [0.151, 3.994, 22.744], [0.154, 5.362, 21.27], [8.904, 7.947, 22.373], [8.905, 6.474, 20.983], [8.775, 10.62, 17.075], [8.743, 3.685, 18.657], [8.996, 4.099, 11.476], [1.032, 6.782, 12.648], [4.824, 6.314, 13.847], [2.395, 0.456, 15.504], [5.374, 9.971, 15.056], [10.366, 3.345, 14.752], [6.321, 4.386, 14.962], [0.192, 10.058, 13.638], [6.415, 6.773, 16.013], [9.791, 6.076, 9.985], [9.972, 6.876, 13.683], [2.65, 0.375, 12.598], [5.87, 9.85, 16.852], [4.257, 5.353, 16.276], [1.393, 3.672, 18.864], [3.775, 8.125, 18.89], [7.824, 8.579, 11.651]]}, "run_times": ["melt and quench of 2 cells with the learned potential PET-MAD, 64 runs (161 atoms): 2,930 to 5,419 s each on 4 vCPUs (AMD EPYC, Intel Xeon).", "r²SCAN relaxation, 127 runs (161 atoms): 95 to 744 s each on 16 vCPUs (AMD EPYC, Intel Xeon).", "HSE06 single point, 4 runs (161 atoms): 447 to 603 s each on 16 vCPUs (AMD EPYC, Intel Xeon)."]}